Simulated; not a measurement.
{"formula": "InGaSn4", "space_group": "Immm", "property": "orbital make-up of the electronic states", "method": {"name": "r²SCAN, with Löwdin's projections of the states", "program": "our DFT code", "known_error": "In our tests on 61 crystals, our DFT code and VASP agreed within 0.05 eV on a centre and 1 point on a share nine times in ten, but another choice of orbitals often changes a share by 10 to 60% of itself, and typically moves a centre by 0.1 eV, or by 0.3 for an early metal's d and 0.7 for a metal's p."}, "notes": ["Our DFT code projects the states on free atoms' orbitals, made orthogonal by Löwdin's method, and our own script averages over energy, so counts and shares are approximate.", "A shell's centre is the mean energy of the middle 80% of its filled states, over all its element's atoms, and its marks are the means around their 10% and 90% points. Its count includes its share of the bonds, so a formally empty shell has one too.", "Energies are from the Fermi level, and states are counted down to −17 eV. A shell may have gaps between its marks, so its centre is a mean and needn't be a level. Weight in a distant band can pull a mark far out, and the centre too.", "Densities of states are of both spins, and are converged to about 5%, except beside narrow peaks and in dips. Those at the Fermi level are averaged over about 0.1 eV, so beside a steep edge they take in its tail.", "The rest of the states lies in shells that aren't named, such as most elements' outer s, or in no orbital, as between the atoms.", "These states are calculated without spin–orbit coupling, which would split In 5p and Sn 5p.", "The remaining notes are on the crystal's structure and ground state.", "r²SCAN puts grey tin, the reference for Sn, about 0.1 eV per atom too far below white tin, the metal (against the real difference in Mehl et al., arXiv:2010.07168). So a metal's formation energy can be about 0.1 eV too high for each Sn atom, as our fit to measured intermetallics also finds, with a wide scatter. That changes its energy above the hull only where elemental Sn is a competing phase."], "structure": {"cell": {"a": 5.505, "b": 6.213, "c": 9.117}, "sites": [["In", "2a", 0, 0, 0], ["Ga", "2d", 0.5, 0, 0.5], ["Sn", "8l", 0, 0.2496, 0.3301]], "relaxed_in": "r²SCAN", "starting_structure": "a calculated one from the Alexandria database"}, "values": {"filled_shells": {"In 5s": {"electrons_per_atom": 1.5, "centre_eV": -4.21, "lower_mark_eV": -8.2, "upper_mark_eV": -1.0}, "In 5p": {"electrons_per_atom": 1.5, "centre_eV": -4.47, "lower_mark_eV": -9.6, "upper_mark_eV": -0.7}, "Ga 4s": {"electrons_per_atom": 1.6, "centre_eV": -4.81, "lower_mark_eV": -8.1, "upper_mark_eV": -1.4}, "Ga 4p": {"electrons_per_atom": 1.5, "centre_eV": -3.84, "lower_mark_eV": -9.3, "upper_mark_eV": -0.6}, "Sn 5s": {"electrons_per_atom": 1.5, "centre_eV": -6.7, "lower_mark_eV": -10.0, "upper_mark_eV": -2.2}, "Sn 5p": {"electrons_per_atom": 2.4, "centre_eV": -3.19, "lower_mark_eV": -8.1, "upper_mark_eV": -0.6}}, "states_at_the_fermi_level_per_eV_per_atom": 0.43, "mean_states_per_eV_per_atom_in_ranges_from_the_fermi_level": {"−1.5 to 0 eV": 0.49, "−0.3 to 0 eV": 0.43, "0 to 0.3 eV": 0.43, "0 to 1.5 eV": 0.46}, "shares_at_the_fermi_level_percent": {"Sn 5p": 56, "Ga 4p": 12, "Sn 5s": 12, "In 5p": 10, "In 5s": 5, "Ga 4s": 4, "the rest": 3}, "states_at_the_fermi_level_per_eV_per_atom_of_its_element": {"In 5s": 0.12, "In 5p": 0.25, "Ga 4s": 0.091, "Ga 4p": 0.31, "Sn 5s": 0.076, "Sn 5p": 0.36}}, "ground_state": {"method": "r²SCAN", "program": "our DFT code", "energy_above_hull_meV_per_atom": 172, "magnetic_order": "none"}, "notes_on_the_results": {"notes": ["Within 1.5 eV of the Fermi level the density of states, per eV and atom and averaged over about 0.1 eV, is highest (0.56) at −1.25 eV. Within 1.5 eV of the Fermi level it is lowest (0.43) at −0.25 eV.", "The remaining notes are on the crystal's structure and ground state.", "The crystal's relaxation began in space group C2/m with 6 atoms in the primitive cell, and ended within 0.03 Å of the higher symmetry of space group Immm."]}, "run_times": {"this_property": ["Our DFT code, r²SCAN single point with density of states (6 atoms, 441 k-points, 2,704-point k-mesh for the density of states): 32 s on 16 vCPUs (AMD EPYC)."]}}